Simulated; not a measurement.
{"formula": "ZnC4N2S4O8F12", "space_group": "P2_1/c", "property": "phonon spectrum", "method": {"name": "harmonic phonons by finite displacements in r²SCAN+rVV10", "program": "The DFT code for the forces and phonopy 4.13 for the interpolation, with our own scripts for the force constants and sums", "known_error": "In our tests of r²SCAN on insulators without moments, the highest optical frequency at Γ, without any longitudinal shift, was typically 1.3% from the measured one (91 crystals) and the entropy at 298 K 1.2% (62), with nine in ten within about 6 and 4%, but one soft polar mode was 30% too low."}, "notes": ["The force constants are from frozen waves at 8 distinct wavevectors, on a superlattice that is at least 10 Å across.", "The LO–TO splitting is from Born charges and ε∞ found by perturbation theory with r²SCAN.", "The optical frequencies at Γ are without the shift of the longitudinal modes.", "The sums over the modes are given whether or not the crystal survives to each temperature, and leave out anharmonicity and thermal expansion.", "An instability between the calculated wavevectors could be missed, as could a weak one to a uniform strain.", "The Debye temperature is that of a Debye spectrum with the same mean frequency, and can lie far from the usual one, which rests on the sound waves.", "Wavevectors q are in the reciprocal axes of the conventional cell.", "The remaining notes are on the crystal's structure and ground state.", "The gap in r²SCAN+rVV10 is typically 20 to 30% too narrow, by our tests."], "caution": "Some of these results are doubtful; see the notes after them.", "values": {"has_imaginary_modes": null, "highest_frequency_cm-1": 1379, "optical_frequencies_at_gamma_cm-1": [27, 30, 34, 37, 44, 46, 54, 55, 56, 56, 60, 61, 66, 67, 69, 72, 77, 80, 82, 83, 85, 87, 90, 92, 94, 97, 97, 97, 97, 99, 103, 108, 109, 111, 114, 119, 119, 126, 132, 142, 143, 146, 147, 157, 159, 179, 184, 185, 186, 186, 188, 198, 199, 218, 218, 235, 236, 239, 243, 245, 248, 255, 255, 289, 291, 292, 294, 305, 305, 311, 311, 316, 316, 316, 316, 331, 332, 333, 334, 337, 338, 339, 340, 376, 377, 379, 381, 425, 426, 435, 435, 435, 436, 444, 445, 502, 504, 504, 507, 526, 526, 527, 530, 549, 550, 552, 552, 560, 560, 560, 561, 567, 568, 568, 568, 574, 576, 576, 578, 584, 586, 595, 603, 636, 637, 648, 649, 743, 744, 746, 748, 769, 769, 769, 770, 807, 807, 810, 810, 1023, 1031, 1033, 1034, 1072, 1075, 1094, 1110, 1131, 1132, 1136, 1141, 1166, 1169, 1169, 1169, 1184, 1184, 1190, 1192, 1193, 1201, 1201, 1203, 1206, 1209, 1209, 1213, 1216, 1219, 1219, 1222, 1223, 1224, 1230, 1238, 1247, 1257, 1265, 1270, 1354, 1363, 1370, 1374], "highest_longitudinal_frequency_at_gamma_cm-1": 1379, "frequencies_at_zone_boundary_cm-1": {"q = (1/2, 0, 1/2)": [17, 17, 30, 30, 37, 37, 45, 45, 46, 46, 51, 51, 58, 58, 61, 61, 69, 69, 74, 74, 82, 82, 83, 83, 86, 86, 92, 92, 95, 95, 97, 97, 102, 102, 108, 108, 112, 112, 121, 121, 130, 130, 141, 141, 145, 145, 159, 159, 183, 183, 186, 186, 188, 188, 200, 200, 216, 216, 234, 234, 242, 242, 245, 245, 259, 259, 291, 291, 293, 293, 305, 305, 310, 310, 316, 316, 316, 316, 331, 331, 334, 334, 337, 337, 341, 341, 377, 377, 380, 380, 427, 427, 435, 435, 435, 435, 444, 444, 501, 501, 510, 510, 526, 526, 529, 529, 550, 550, 551, 551, 560, 560, 560, 560, 567, 567, 568, 568, 575, 575, 577, 577, 583, 583, 612, 612, 639, 639, 648, 648, 745, 745, 746, 746, 768, 768, 770, 770, 808, 808, 810, 810, 1020, 1020, 1043, 1043, 1078, 1078, 1100, 1100, 1130, 1130, 1149, 1149, 1166, 1166, 1170, 1170, 1185, 1185, 1192, 1192, 1199, 1199, 1203, 1203, 1208, 1208, 1214, 1214, 1218, 1218, 1222, 1222, 1226, 1226, 1237, 1237, 1257, 1257, 1278, 1278, 1362, 1362, 1374, 1374], "q = (1/2, 0, 0)": [17, 23, 32, 37, 37, 42, 43, 44, 45, 47, 48, 49, 54, 60, 61, 62, 70, 70, 70, 71, 82, 83, 83, 83, 85, 85, 86, 93, 93, 95, 99, 100, 101, 103, 108, 109, 110, 116, 120, 123, 127, 132, 141, 142, 144, 147, 157, 161, 180, 183, 186, 187, 189, 190, 199, 202, 215, 219, 233, 235, 242, 243, 245, 245, 257, 260, 291, 291, 291, 294, 304, 305, 310, 310, 316, 316, 316, 317, 331, 332, 333, 335, 337, 338, 340, 341, 376, 377, 379, 382, 427, 427, 435, 435, 435, 435, 444, 445, 501, 503, 506, 510, 525, 526, 527, 531, 549, 551, 551, 552, 560, 560, 560, 561, 567, 567, 568, 568, 574, 575, 576, 579, 585, 586, 589, 620, 637, 643, 647, 650, 744, 745, 745, 747, 768, 769, 769, 770, 808, 808, 809, 810, 1019, 1022, 1033, 1048, 1080, 1081, 1095, 1108, 1128, 1132, 1140, 1152, 1167, 1167, 1171, 1181, 1185, 1185, 1188, 1192, 1193, 1200, 1201, 1202, 1205, 1206, 1212, 1215, 1218, 1219, 1220, 1221, 1225, 1228, 1240, 1243, 1252, 1265, 1266, 1274, 1354, 1372, 1375, 1378], "q = (0, 0, 1/2)": [20, 20, 21, 21, 35, 35, 37, 37, 48, 48, 52, 52, 58, 58, 63, 63, 70, 70, 76, 76, 79, 79, 84, 84, 89, 89, 92, 92, 95, 95, 99, 99, 102, 102, 106, 106, 116, 116, 120, 120, 128, 128, 142, 142, 147, 147, 158, 158, 184, 184, 186, 186, 188, 188, 198, 198, 220, 220, 235, 235, 242, 242, 246, 246, 255, 255, 290, 290, 293, 293, 305, 305, 311, 311, 316, 316, 316, 316, 331, 331, 334, 334, 338, 338, 340, 340, 377, 377, 381, 381, 426, 426, 435, 435, 436, 436, 445, 445, 503, 503, 506, 506, 526, 526, 528, 528, 549, 549, 552, 552, 560, 560, 561, 561, 567, 567, 568, 568, 575, 575, 577, 577, 591, 591, 601, 601, 639, 639, 648, 648, 743, 743, 747, 747, 769, 769, 769, 769, 807, 807, 810, 810, 1027, 1027, 1039, 1039, 1080, 1080, 1108, 1108, 1132, 1132, 1140, 1140, 1166, 1166, 1171, 1171, 1188, 1188, 1191, 1191, 1196, 1196, 1204, 1204, 1208, 1208, 1211, 1211, 1218, 1218, 1220, 1220, 1226, 1226, 1239, 1239, 1251, 1251, 1269, 1269, 1365, 1365, 1372, 1372], "q = (1/2, 1/2, 0)": [31, 31, 45, 45, 50, 50, 57, 57, 61, 61, 62, 62, 66, 66, 72, 72, 74, 74, 82, 82, 85, 85, 88, 88, 88, 88, 92, 92, 97, 97, 101, 101, 105, 105, 108, 108, 111, 111, 116, 116, 127, 127, 144, 144, 152, 152, 160, 160, 179, 179, 182, 182, 189, 189, 202, 202, 222, 222, 230, 230, 243, 243, 257, 257, 259, 259, 283, 283, 294, 294, 302, 302, 308, 308, 312, 312, 316, 316, 329, 329, 340, 340, 345, 345, 349, 349, 358, 358, 372, 372, 428, 428, 435, 435, 445, 445, 449, 449, 500, 500, 505, 505, 526, 526, 529, 529, 550, 550, 550, 550, 560, 560, 561, 561, 565, 565, 566, 566, 573, 573, 576, 576, 587, 587, 590, 590, 638, 638, 640, 640, 742, 742, 743, 743, 768, 768, 769, 769, 805, 805, 806, 806, 1030, 1030, 1033, 1033, 1078, 1078, 1081, 1081, 1125, 1125, 1127, 1127, 1165, 1165, 1177, 1177, 1192, 1192, 1198, 1198, 1201, 1201, 1203, 1203, 1207, 1207, 1209, 1209, 1213, 1213, 1237, 1237, 1246, 1246, 1254, 1254, 1267, 1267, 1294, 1294, 1364, 1364, 1364, 1364], "q = (1/2, 1/2, 1/2)": [37, 37, 41, 41, 51, 51, 58, 58, 59, 59, 62, 62, 64, 64, 72, 72, 74, 74, 83, 83, 85, 85, 88, 88, 88, 88, 94, 94, 95, 95, 99, 99, 104, 104, 108, 108, 111, 111, 116, 116, 129, 129, 144, 144, 152, 152, 159, 159, 179, 179, 182, 182, 189, 189, 202, 202, 222, 222, 230, 230, 243, 243, 257, 257, 259, 259, 283, 283, 294, 294, 302, 302, 308, 308, 312, 312, 316, 316, 329, 329, 340, 340, 345, 345, 349, 349, 358, 358, 372, 372, 427, 427, 435, 435, 445, 445, 449, 449, 500, 500, 505, 505, 526, 526, 529, 529, 550, 550, 550, 550, 560, 560, 561, 561, 565, 565, 566, 566, 573, 573, 576, 576, 588, 588, 589, 589, 638, 638, 640, 640, 742, 742, 743, 743, 768, 768, 768, 768, 805, 805, 806, 806, 1031, 1031, 1033, 1033, 1078, 1078, 1081, 1081, 1125, 1125, 1127, 1127, 1165, 1165, 1176, 1176, 1192, 1192, 1194, 1194, 1202, 1202, 1203, 1203, 1209, 1209, 1212, 1212, 1221, 1221, 1224, 1224, 1248, 1248, 1255, 1255, 1270, 1270, 1293, 1293, 1364, 1364, 1364, 1364], "q = (0, 1/2, 0)": [37, 37, 45, 45, 51, 51, 56, 56, 60, 60, 64, 64, 66, 66, 70, 70, 76, 76, 80, 80, 85, 85, 88, 88, 90, 90, 93, 93, 95, 95, 98, 98, 103, 103, 109, 109, 111, 111, 114, 114, 130, 130, 144, 144, 152, 152, 160, 160, 179, 179, 184, 184, 188, 188, 204, 204, 221, 221, 228, 228, 246, 246, 256, 256, 261, 261, 285, 285, 291, 291, 302, 302, 307, 307, 314, 314, 315, 315, 329, 329, 340, 340, 345, 345, 349, 349, 358, 358, 372, 372, 428, 428, 434, 434, 445, 445, 449, 449, 500, 500, 505, 505, 527, 527, 528, 528, 550, 550, 550, 550, 560, 560, 561, 561, 565, 565, 566, 566, 573, 573, 576, 576, 584, 584, 592, 592, 636, 636, 641, 641, 742, 742, 744, 744, 768, 768, 769, 769, 805, 805, 806, 806, 1026, 1026, 1038, 1038, 1076, 1076, 1083, 1083, 1120, 1120, 1129, 1129, 1167, 1167, 1178, 1178, 1187, 1187, 1194, 1194, 1202, 1202, 1204, 1204, 1211, 1211, 1216, 1216, 1218, 1218, 1224, 1224, 1250, 1250, 1254, 1254, 1267, 1267, 1295, 1295, 1363, 1363, 1364, 1364], "q = (0, 1/2, 1/2)": [42, 42, 43, 43, 49, 49, 52, 52, 59, 59, 62, 62, 69, 69, 72, 72, 77, 77, 79, 79, 85, 85, 87, 87, 89, 89, 94, 94, 95, 95, 100, 100, 106, 106, 108, 108, 108, 108, 116, 116, 127, 127, 144, 144, 152, 152, 160, 160, 179, 179, 184, 184, 188, 188, 204, 204, 221, 221, 228, 228, 246, 246, 255, 255, 261, 261, 285, 285, 291, 291, 302, 302, 307, 307, 314, 314, 314, 314, 329, 329, 340, 340, 344, 344, 349, 349, 358, 358, 372, 372, 428, 428, 434, 434, 445, 445, 449, 449, 500, 500, 505, 505, 527, 527, 528, 528, 550, 550, 550, 550, 560, 560, 561, 561, 565, 565, 566, 566, 573, 573, 576, 576, 584, 584, 592, 592, 636, 636, 641, 641, 742, 742, 744, 744, 768, 768, 768, 768, 805, 805, 806, 806, 1026, 1026, 1038, 1038, 1076, 1076, 1083, 1083, 1121, 1121, 1129, 1129, 1166, 1166, 1178, 1178, 1188, 1188, 1194, 1194, 1203, 1203, 1203, 1203, 1207, 1207, 1213, 1213, 1215, 1215, 1236, 1236, 1247, 1247, 1257, 1257, 1261, 1261, 1297, 1297, 1363, 1363, 1364, 1364]}, "dispersion_cm-1": {"(ζ, 0, 0)": {"ζ = 0": [0, 0, 0, 27, 30, 34, 37, 44, 46, 54, 55, 56, 56, 60, 61, 66, 67, "…", 1275, 1363, 1370, 1374, 1379], "ζ = 1/4*": [7, 11, 27, 29, 30, 38, 39, 42, 47, 51, 52, 53, 57, 60, 60, "…", 1275, 1358, 1372, 1375, 1379], "ζ = 1/2": [17, 23, 32, 37, 37, 42, 43, 44, 45, 47, 47, 49, 54, 60, 61, "…", 1274, 1354, 1372, 1375, 1378]}, "(0, ζ, 0)": {"ζ = 0": [0, 0, 0, 27, 30, 34, 37, 44, 46, 54, 55, 56, 56, 60, 61, 66, 67, "…", 1308, 1355, 1363, 1374, 1375], "ζ = 1/4*": [14, 24, 30, 31, 34, 40, 46, 47, 50, 54, 55, 58, 61, 66, 66, "…", 1304, 1357, 1363, 1368, 1372], "ζ = 1/2": [37, 37, 45, 45, 51, 51, 57, 57, 60, 60, 64, 64, 66, 66, 70, 70, 76, 76, 80, 80, 85, 85, 88, 88, 90, 90, 93, 93, 95, 95, "…", 1254, 1254, 1267, 1267, 1295, 1295, 1363, 1363, 1364, 1364]}, "(0, 0, ζ)": {"ζ = 0": [0, 0, 0, 27, 30, 34, 37, 44, 46, 54, 55, 56, 56, 60, 61, 66, 67, "…", 1270, 1363, 1365, 1370, 1374], "ζ = 1/4*": [11, 13, 21, 24, 27, 34, 37, 42, 47, 51, 51, 55, 57, 61, 63, "…", 1270, 1364, 1365, 1371, 1374], "ζ = 1/2": [20, 20, 21, 21, 35, 35, 37, 37, 48, 48, 52, 52, 58, 58, 63, 63, 70, 70, 76, 76, 79, 79, 84, 84, 89, 89, 92, 92, 95, 95, "…", 1239, 1239, 1251, 1251, 1269, 1269, 1365, 1365, 1372, 1372]}}, "density_of_states": {"bin_width_cm-1": 100, "percent_of_modes": [17, 12, 8, 11, 4, 15, 2, 4, 2, 0, 4, 7, 10, 2]}, "mean_frequency_cm-1": 534, "mean_frequency_by_element_cm-1": {"Zn": 166, "C": 969, "N": 616, "S": 651, "O": 505, "F": 386}, "debye_temperature_of_the_mean_frequency_K": 1024, "widest_gap_cm-1": 208, "branch_groups": [{"branches": 54, "range_cm-1": [0, 191], "kinetic_energy_percent": {"F": 51, "O": 21}}, {"branches": 12, "range_cm-1": [198, 261], "kinetic_energy_percent": {"F": 50, "O": 33}}, {"branches": 4, "range_cm-1": [283, 294], "kinetic_energy_percent": {"F": 64, "O": 22}}, {"branches": 8, "range_cm-1": [302, 317], "kinetic_energy_percent": {"F": 45, "O": 44}}, {"branches": 8, "range_cm-1": [329, 349], "kinetic_energy_percent": {"O": 48, "F": 36}}, {"branches": 4, "range_cm-1": [358, 382], "kinetic_energy_percent": {"O": 69, "F": 12}}, {"branches": 8, "range_cm-1": [425, 449], "kinetic_energy_percent": {"O": 44, "F": 26, "S": 22}}, {"branches": 4, "range_cm-1": [500, 511], "kinetic_energy_percent": {"F": 41, "O": 36, "S": 16}}, {"branches": 4, "range_cm-1": [525, 532], "kinetic_energy_percent": {"F": 46, "O": 33, "S": 12}}, {"branches": 4, "range_cm-1": [549, 552], "kinetic_energy_percent": {"F": 72}}, {"branches": 16, "range_cm-1": [559, 621], "kinetic_energy_percent": {"F": 49, "S": 21, "O": 19}}, {"branches": 4, "range_cm-1": [636, 650], "kinetic_energy_percent": {"N": 35, "S": 29, "O": 23}}, {"branches": 4, "range_cm-1": [742, 748], "kinetic_energy_percent": {"F": 44, "S": 15, "O": 15, "N": 14, "C": 12}}, {"branches": 4, "range_cm-1": [768, 770], "kinetic_energy_percent": {"F": 76, "C": 13}}, {"branches": 4, "range_cm-1": [805, 811], "kinetic_energy_percent": {"S": 46, "F": 36}}, {"branches": 4, "range_cm-1": [1019, 1052], "kinetic_energy_percent": {"O": 47, "C": 22, "F": 13}}, {"branches": 4, "range_cm-1": [1072, 1111], "kinetic_energy_percent": {"O": 32, "C": 29, "S": 21, "F": 12}}, {"branches": 32, "range_cm-1": [1120, 1308], "kinetic_energy_percent": {"C": 48, "F": 16, "O": 15, "S": 12}}, {"branches": 4, "range_cm-1": [1354, 1379], "kinetic_energy_percent": {"O": 56, "S": 41}}], "zero_point_energy_meV_per_atom": 99.3, "vibrational_free_energy_meV_per_atom": {"50 K": 99, "100 K": 96, "200 K": 86, "298 K": 69, "600 K": -12, "1000 K": -170}, "vibrational_entropy_J_per_K_mol_atoms": {"50 K": 2.8, "100 K": 6.8, "200 K": 13.6, "298 K": 19.1, "600 K": 31.9, "1000 K": 43.2}, "isochoric_heat_capacity_J_per_K_mol_atoms": {"50 K": 4.1, "100 K": 7.6, "200 K": 12.3, "298 K": 15.5, "600 K": 20.8, "1000 K": 23.2}, "isochoric_specific_heat_at_298_K_J_per_g_K": 0.768, "mean_on_site_force_constant_N_per_m": {"Zn": 141, "C": 772, "N": 460, "S": 1139, "O": 387, "F": 289}, "rms_displacement_along_one_axis_at_298_K_Å": null, "rms_displacement_along_one_axis_at_0_K_Å": null, "rms_displacement_by_axis_at_298_K_Å": null}, "structure": {"cell": {"a": 11.306, "b": 5.009, "c": 15.969, "beta": 122.28}, "sites": [["Zn", "2a", 0, 0, 0], ["C", "4e", 0.1792, 0.0479, 0.7772], ["C", "4e", 0.3976, 0.0951, 0.5561], ["N", "4e", 0.2795, 0.0868, 0.6619], ["S", "4e", 0.14, 0.4973, 0.1494], ["S", "4e", 0.3096, 0.1989, 0.1033], ["O", "4e", 0.0182, 0.1706, 0.5862], ["O", "4e", 0.1128, 0.7176, 0.6326], ["O", "4e", 0.1817, 0.11, 0.0121], ["O", "4e", 0.4078, 0.0014, 0.1656], ["F", "4e", 0.0693, -0.0273, 0.7805], ["F", "4e", 0.2065, 0.1966, 0.3017], ["F", "4e", 0.2888, 0.6, 0.3386], ["F", "4e", 0.312, 0.595, 0.9967], ["F", "4e", 0.4306, 0.2438, 0.005], ["F", "4e", 0.5126, 0.511, 0.1306]], "relaxed_in": "r²SCAN+rVV10", "starting_structure": "a measured one from the Crystallography Open Database"}, "ground_state": {"method": "r²SCAN+rVV10", "program": "dft", "energy_above_hull_meV_per_atom": 233, "magnetic_order": "none"}, "notes_on_the_results": {"notes": ["No mode is imaginary at the wavevectors that were calculated. Between them the interpolation dips to 8i cm⁻¹ in a few modes, which is probably its own error. Calculated directly at q = (2/5, 1/5, −4/5), where it gave 8i, the lowest mode is 23 cm⁻¹. The interpolation dips at q = (1/6, 0, 0) too, where there is no direct result.", "The zone's boundary is listed only where a wave doubles the cell. The softest mode there has 35% of its kinetic energy on F, 23% on O, 19% on S and 11% on Zn.", "The displacements are unsettled and may be far off, and the sums at 50 to 200 K are less sure than the rest, since they rest on the longest waves, which the interpolation makes too soft.", "A mode at Γ or on the zone's boundary is too soft, beside the calculation's noise, to be sure of its frequency or that it's real.", "The dispersion's lines are in the reciprocal axes of the conventional cell, and run from Γ up to the wave that doubles the primitive cell. A point with * is interpolated, which is least sure for the lowest branches, and can make a real mode imaginary. At ζ = 0 the longitudinal modes have their shift for that direction. Here the interpolation may well make the lowest modes too soft. Only the lowest and the highest modes are listed, and … stands for the rest.", "The remaining notes are on the crystal's structure and ground state.", "The crystal's relaxation moved far from the starting structure.", "Its volume ends 8% smaller than in the measured structure from which it began. The calculation leaves out thermal and zero-point expansion."]}, "run_times": {"this_property": ["r²SCAN+rVV10 single point, 523 runs: from 15 s (62 atoms, 24 k-points) to 5.0 min (310 atoms, 4 k-points) on 16 vCPUs, summing to 8.3 h.", "r²SCAN DFPT permittivity and Born charges with their ground state (62 atoms, 16 k-points, further k-points of its own for the field's response): 27 s on 16 vCPUs (AMD EPYC).", "phonopy, phonon spectrum and thermal properties from given force constants (62 atoms): 27 s on 4 vCPUs (AMD EPYC).", "phonopy, phonon density of states from given force constants (62 atoms): 6 s on 4 vCPUs (AMD EPYC).", "phonopy, phonon dispersion from given force constants (62 atoms): 3 s on 4 vCPUs (AMD EPYC).", "Together these used 133 vCPU-hours."]}}